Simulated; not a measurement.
{"formula": "AuIn2", "space_group": "Fm-3m", "property": "relaxed structure and ground state", "method": {"name": "vdW-DF2", "program": "VASP 6.6.1", "in_general": "The crystal is relaxed with density functional theory in VASP, a plane-wave PAW code, using vdW-DF2, a nonlocal van der Waals functional, with spin. DFT starts from a learned potential's guess (PET-MAD or PET-OMat) where that lies near the starting structure, and from the starting structure too where the guess goes far. A few collinear magnetic orders are tried wherever a moment survives, and the relaxation keeps the starting symmetry unless such an order lowers it. All this is at 0 K, for perfectly ordered crystals, without zero-point energy, spin–orbit coupling or a Hubbard U. VASP gives the energies, forces and stresses, and our own optimiser moves the atoms and the cell, with the stress corrected for the finite cutoff."}, "structure": {"cell": {"a": 7.1}, "sites": [["Au", "4a", 0, 0, 0], ["In", "8c", 0.25, 0.25, 0.25]], "relaxed_in": "vdW-DF2", "starting_structure": "a measured one from the Crystallography Open Database", "before_relaxation": {"space_group": "Fm-3m", "cell": {"a": 6.502}, "sites": [["Au", "4a", 0, 0, 0], ["In", "8c", 0.25, 0.25, 0.25]]}}, "values": {"volume_Å3_per_atom": 29.83, "density_g_per_cm3": 7.92, "formation_energy_eV_per_atom": -0.251, "band_gap_eV": 0.0, "magnetic_order": "none"}, "measured": ["Measured at an unlisted temperature: a = 6.502 Å (Wyckoff, Crystal Structures, volume 1, 1963; COD 9009001). The relaxed volume is 30.2% larger."], "notes_on_the_results": {"notes": ["Relaxed AuIn₂: space group Fm-3m, 3 atoms in the primitive cell, 29.83 Å³ per atom, 7.92 g/cm³", "Neighbours: Au has 8 In at 3.07 Å [cube]. In has 4 Au at 3.07 Å and 6 In at 3.55 Å.", "Formation energy: −0.251 eV per atom, from fcc Au (space group Fm-3m) and tetragonal In (space group I4/mmm).", "Magnetism: no moments. No lower state came from starting with parallel spins.", "Band gap (vdW-DF2): none, so it is a metal. The density of states at the Fermi level, averaged over about 0.1 eV, is 0.43 per eV per atom."]}, "run_times": {"this_calculation": ["VASP, vdW-DF2 single point, 3 runs (3 atoms, light settings): from 22 s (7×7×7 k-mesh) to 41 s (7×7×7 k-mesh, spin-polarised) on 16 vCPUs (AMD EPYC), summing to 95 s.", "The learned potential PET-OMat, finite-difference Hessian to precondition DFT's relaxation, 2 runs (3 atoms): 10 to 14 s each on 4 vCPUs (Intel Xeon).", "VASP, vdW-DF2 relaxation, 2 runs (3 atoms): 1.7 min (7×7×7 k-mesh, 5 steps) and 2.1 min (11×11×11 k-mesh, 3 steps) on 16 vCPUs (AMD EPYC).", "VASP, vdW-DF2 single point with band energies (3 atoms, 8×8×8 k-mesh, bands at 68 k-points): 48 s on 16 vCPUs (Intel Xeon).", "Together these used 1.7 vCPU-hours."]}}